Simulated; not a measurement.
{"formula": "SrIr2O6", "space_group": "P-31m", "property": "shifts of the vibrations at Γ with pressure", "method": {"name": "harmonic modes at Γ, from force constants by displacements in r²SCAN, in cells with 1% less and more volume, with the shape and atoms relaxed, in the same magnetic order", "program": "The DFT code, with our own scripts for the modes and their slopes", "known_error": "We haven't tested a magnet's slopes against measurement, but in 14 insulators without moments, half of 62 measured slopes, all under 10 cm⁻¹ per GPa, were met within 0.4."}, "notes": ["A Grüneisen parameter is −d ln ν/d ln V, and a slope is that times the frequency over the bulk modulus, both at zero pressure and 0 K.", "In our tests, two codes' Grüneisen parameters differed by up to 0.15 for lines above 170 cm⁻¹, and mostly by up to 0.4 for those from 90 to 150, and none under 90 was compared. For a line near 90 cm⁻¹ that pressure softens fast, they were −5.9 and −4.4.", "Polar modes are taken at their transverse frequencies.", "The magnetic order lowers the symmetry, and so splits some lines. Their means are given.", "The values leave out spin–orbit coupling.", "The remaining notes are on the crystal's structure and ground state.", "The ground state's two gaps alone don't show whether spin–orbit coupling has inverted the bands.", "With spin–orbit coupling a gap in r²SCAN is usually too narrow, unless the bands are inverted, so it needn't be nearer the real one than the gap without.", "The magnetic orders were compared without spin–orbit coupling, which is strong on Ir, and can change which is lowest.", "r²SCAN can choose the wrong magnetic order, or give one to a crystal that really has none."], "caution": "The crystal's structure or ground state is in some doubt; see the notes after the results.", "values": {"highest_mode_slope_cm-1_per_GPa": 5.0, "highest_mode_gruneisen_parameter": 0.7, "least_gruneisen_parameter_of_modes_from_50_cm-1": -0.35, "modes": [{"frequency_cm-1": 122, "symmetry": "Eu", "allowed_in": "infrared", "gruneisen_parameter": 3.2, "slope_cm-1_per_GPa": 4.1, "kinetic_energy_and_motion": "Sr 84%"}, {"frequency_cm-1": 130, "symmetry": "A2u", "allowed_in": "infrared", "gruneisen_parameter": -0.1, "slope_cm-1_per_GPa": -0.1, "kinetic_energy_and_motion": "Sr 69%, O 25%"}, {"frequency_cm-1": 162, "symmetry": "A2g", "allowed_in": "neither Raman nor infrared", "gruneisen_parameter": -0.2, "slope_cm-1_per_GPa": -0.3, "kinetic_energy_and_motion": "Ir 94%"}, {"frequency_cm-1": 238, "symmetry": "A2u", "allowed_in": "infrared", "gruneisen_parameter": 0.9, "slope_cm-1_per_GPa": 2.3, "kinetic_energy_and_motion": "O 74%, Sr 15%"}, {"frequency_cm-1": 239, "symmetry": "Eg", "allowed_in": "Raman", "gruneisen_parameter": -0.16, "slope_cm-1_per_GPa": -0.4, "kinetic_energy_and_motion": "Ir 54%, O 46%"}, {"frequency_cm-1": 273, "symmetry": "Eg", "allowed_in": "Raman", "gruneisen_parameter": 0.39, "slope_cm-1_per_GPa": 1.1, "kinetic_energy_and_motion": "O 58%, Ir 42%"}, {"frequency_cm-1": 312, "symmetry": "Eu", "allowed_in": "infrared", "gruneisen_parameter": -0.35, "slope_cm-1_per_GPa": -1.1, "kinetic_energy_and_motion": "O 94%"}, {"frequency_cm-1": 339, "symmetry": "A1g", "allowed_in": "Raman", "gruneisen_parameter": 0.01, "slope_cm-1_per_GPa": 0.0, "kinetic_energy_and_motion": "O 100%"}, {"frequency_cm-1": 491, "symmetry": "Eg", "allowed_in": "Raman", "gruneisen_parameter": 0.76, "slope_cm-1_per_GPa": 4.0, "kinetic_energy_and_motion": "O 100%; stretches Ir–O"}, {"frequency_cm-1": 520, "symmetry": "A2g", "allowed_in": "neither Raman nor infrared", "gruneisen_parameter": 0.75, "slope_cm-1_per_GPa": 4.2, "kinetic_energy_and_motion": "O 94%; stretches Ir–O"}, {"frequency_cm-1": 530, "symmetry": "Eu", "allowed_in": "infrared", "gruneisen_parameter": 0.88, "slope_cm-1_per_GPa": 4.9, "kinetic_energy_and_motion": "O 89%; stretches Ir–O"}, {"frequency_cm-1": 542, "symmetry": "A2u", "allowed_in": "infrared", "gruneisen_parameter": 0.59, "slope_cm-1_per_GPa": 3.4, "kinetic_energy_and_motion": "O 84%, Ir 16%; stretches Ir–O"}, {"frequency_cm-1": 576, "symmetry": "Eu", "allowed_in": "infrared", "gruneisen_parameter": 0.75, "slope_cm-1_per_GPa": 4.6, "kinetic_energy_and_motion": "O 97%; stretches Ir–O"}, {"frequency_cm-1": 580, "symmetry": "A1u", "allowed_in": "neither Raman nor infrared", "gruneisen_parameter": 0.57, "slope_cm-1_per_GPa": 3.5, "kinetic_energy_and_motion": "O 100%; stretches Ir–O"}, {"frequency_cm-1": 594, "symmetry": "Eg", "allowed_in": "Raman", "gruneisen_parameter": 0.84, "slope_cm-1_per_GPa": 5.3, "kinetic_energy_and_motion": "O 96%; stretches Ir–O"}, {"frequency_cm-1": 671, "symmetry": "A1g", "allowed_in": "Raman", "gruneisen_parameter": 0.7, "slope_cm-1_per_GPa": 5.0, "kinetic_energy_and_motion": "O 100%; stretches Ir–O"}], "bulk_modulus_GPa": 94, "percent_change_of_axes_for_1_percent_of_volume": {"a": 0.13, "c": 0.74}}, "structure": {"cell": {"a": 5.247, "c": 5.304}, "sites": [["Sr", "1a", 0, 0, 0], ["Ir", "2d", "1/3", "2/3", 0.5], ["O", "6k", 0.3707, 0, 0.3025]], "relaxed_in": "r²SCAN", "starting_structure": "a calculated one, made by putting other elements into a structure from the Materials Project or the Crystallography Open Database and relaxing it with the learned potential PET-OMat"}, "ground_state": {"method": "r²SCAN", "program": "dft", "energy_above_hull_meV_per_atom": 13, "magnetic_order": "antiferromagnetic", "kind_of_order_is_decided_in_this_method": false}, "notes_on_the_results": {"notes": ["A separate calculation of its harmonic spectrum, by frozen waves, found no imaginary mode at its own wavevectors.", "The remaining notes are on the crystal's structure and ground state.", "The magnetic order is undecided, since the states that were compared may fill their orbitals differently.", "In its magnetic order, a distortion strains the crystal by up to 1.7% and shifts atoms by up to 0.04 Å, which is averaged out in the structure that is given.", "Without a U, the gap in r²SCAN of a compound with moments on an open d shell can be several times too narrow.", "By the formula's charges, its Ir has four 5d electrons, and in an octahedron spin–orbit coupling usually leaves such an ion with no moment (J = 0). So the real crystal may well have no moments on Ir, and no order of them. In our tests K₂OsBr₆ and Ba₂YIrO₆ kept their moments even with the coupling, though both are really non-magnetic (Warzanowski et al., doi:10.1103/PhysRevB.108.125120, 2023; and Hammerath et al., arXiv:1707.06027, 2017)."]}, "run_times": {"this_property": ["r²SCAN relaxation in a fixed cell, 7 runs (18 atoms, 150 k-points, spin-polarised): from 17 s (1 step) to 36 s (5 steps) on 16 vCPUs (AMD EPYC), summing to 3.1 min.", "r²SCAN finite-difference Γ-point phonons with their ground state, 3 runs (18 atoms, 150 k-points, spin-polarised): 4.7 to 5.7 min each on 16 vCPUs (AMD EPYC), summing to 15 min.", "Together these used 4.9 vCPU-hours."]}}